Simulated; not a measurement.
{"formula": "LaAu4Ge", "space_group": "Cmcm", "property": "plasma frequency and Fermi velocity", "method": {"name": "r²SCAN", "program": "The DFT code and BoltzTraP2 26.3.1", "known_error": "In our tests on 28 metals, its plasma frequencies missed the measured ones by 13% in the median and were mostly too high, most of all in the magnets Fe and FeSn, at 1.7 and 2.6 times the measured."}, "notes": ["BoltzTraP2 interpolated the bands from 1026 irreducible k-points. The sums over the Fermi surface are at 300 K, without spin–orbit coupling. The plasma frequency is Drude's, unscreened. All electrons are taken to have one mean free path λ, which isn't calculated. Correlations that make electrons heavier are left out."], "values": {"plasma_frequency_eV": 4.04, "rms_fermi_velocity_1e5_m_per_s": 6.46, "resistivity_times_mean_free_path_1e-16_ohm_m2": 20.5, "lowest_plasma_frequency_eV": 2.91, "highest_plasma_frequency_eV": 4.68, "resistivity_times_mean_free_path_along_best_axis_1e-16_ohm_m2": 15.7, "resistivity_times_mean_free_path_along_worst_axis_1e-16_ohm_m2": 37.0}, "structure": {"cell": {"a": 4.369, "b": 16.371, "c": 6.948}, "sites": [["La", "4c", 0, 0.3835, 0.25], ["Au", "4a", 0, 0, 0], ["Au", "4c", 0, 0.5687, 0.25], ["Au", "8f", 0, 0.1721, 0.0525], ["Ge", "4c", 0, 0.7374, 0.25]], "relaxed_in": "r²SCAN", "starting_structure": "a calculated one from the Alexandria database"}, "ground_state": {"method": "r²SCAN", "program": "dft", "energy_above_hull_meV_per_atom": 96, "magnetic_order": "none"}, "notes_on_the_results": {"notes": ["The plasma frequency is 4.68 eV along a, 4.30 along c and 2.91 along b, with a root mean square of 4.04. On their own k-mesh, these sums have 0.31 states per eV and atom at the Fermi level.", "The resistivity times λ is 15.7 × 10⁻¹⁶ Ω m² along a, 17.9 along c and 37.0 along b, with a harmonic mean of 20.5."]}, "run_times": {"this_property": ["r²SCAN single point with band energies, 8 runs (12 atoms, 200 k-points): from 10 s (bands at 80 k-points) to 33 s (bands at 396 k-points) on 16 vCPUs, summing to 2.9 min.", "BoltzTraP2, band interpolation and Boltzmann transport, 4 runs (12 atoms, 6 bands): from 5 s (80 irreducible k-points) to 10 s (1,026 irreducible k-points) on 4 vCPUs (AMD EPYC), summing to 27 s.", "Together these used 47 vCPU-minutes."]}}